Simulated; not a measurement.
{"formula": "Y2AuZn16", "space_group": "R3m", "property": "Bader charges", "method": {"name": "r²SCAN, with Bader's analysis of the density", "program": "our DFT code", "known_error": "In our tests on over 100 crystals, our DFT code's and VASP's mean charges of an element differed by 0.01 e in the median, and by about 0.3 e at most, in perchlorates, where our DFT code's match a calculation with all the electrons."}, "notes": ["Sites are numbered by element in the order of the structure's list, and are given only where an element's atoms differ by 0.05 e or more.", "A Bader charge is not an oxidation state: in a salt it's usually smaller, and in an alloy it also counts how the atoms share the space.", "Our own script averages the atoms' charges, and gives any maximum of the density on a bond between two like atoms of a non-metal or metalloid to those atoms.", "Electrons between the atoms, as in an electride, count as an atom's unless the density has a maximum there.", "The values leave out spin–orbit coupling."], "values": {"mean_charges_e": {"Y": 1.64, "Au": -1.0, "Zn": -0.14}, "charges_of_unlike_sites_e": {"Zn1": -0.01, "Zn2": -0.15, "Zn3": -0.05, "Zn4": -0.23, "Zn5": -0.16}, "mean_basin_volumes_Å3": {"Y": 16.3, "Au": 21.8, "Zn": 15.1}}, "structure": {"cell": {"a": 8.884, "c": 13.017}, "sites": [["Y", "3a", 0, 0, 0], ["Y", "3a", 0, 0, 0.325], ["Au", "3a", 0, 0, 0.5609], ["Zn", "3a", 0, 0, 0.7657], ["Zn", "9b", 0.1619, 0.8381, 0.1499], ["Zn", "9b", 0.1683, 0.8317, 0.4961], ["Zn", "9b", 0.171, 0.829, 0.8427], ["Zn", "18c", 0.0378, 0.3708, 0.3292]], "relaxed_in": "r²SCAN", "starting_structure": "a calculated one from the Alexandria database"}, "ground_state": {"method": "r²SCAN", "program": "our DFT code", "energy_above_hull_meV_per_atom": 0, "magnetic_order": "none"}, "run_times": {"this_property": ["Our DFT code, r²SCAN single point with Bader charges (19 atoms, 400 k-points): 34 s on 16 vCPUs (AMD EPYC)."]}}